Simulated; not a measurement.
{"formula": "CePtAl5", "space_group": "P4/mmm", "property": "optical response and colour of a metal", "method": {"name": "r²SCAN", "program": "dft", "known_error": "In our tests on 21 metals, its reflectance near 633 nm missed the measured one by 4 percentage points in the median, but by 19 to 28 in copper, TiN and AuAl₂, and in an earlier test by 38 in VN."}, "notes": ["The spectrum is that of independent particles, without local fields or spin–orbit coupling. The free electrons' damping isn't calculated, but taken as 0.1 eV. The transitions between bands are smeared by 0.1 eV, and their lifetimes, which would smooth peaks and dips, are left out.", "A reflectance is a flat surface's at normal incidence, and the colour is that of its mirror reflection in daylight. They and ε are means over polarisations. The film is free-standing and has that mean ε, and the sunlight is AM1.5G. The sphere is far smaller than the wavelength, and a value for a range is a mean over photon energy.", "These are the figures of the magnetic order that is given, and can change much with that order. The plasma energy and colour can be far off if the moments are false. Correlation, which makes the electrons of a narrow f band heavier, is left out, so the real plasma energies are probably lower. r²SCAN misplaces the f levels of Ce, so the transitions from or to them are unreliable.", "The lowest plasmon is taken as the first energy at which ε₁ rises through zero with an ε₂ under 2, or under 5 if that zero is sharp. The strongest peak of energy loss can lie far higher. Over 8 eV ε₁ often grazes zero, so the plasmon can be many eV wide, and another zero could have counted. Its energy hasn't been tested against measurement.", "The remaining notes are on the crystal's structure and ground state.", "r²SCAN leaves the 4f electron of trivalent Ce at the Fermi level, which can make an insulator a metal. A partly filled 4f shell has several states in r²SCAN, and a calculation can end in one that is up to 0.1 eV per atom above the lowest.", "r²SCAN can give a metal moments that are too large, or that the real one lacks, and can choose the wrong order."], "structure": {"cell": {"a": 4.344, "c": 6.954}, "sites": [["Ce", "1a", 0, 0, 0], ["Pt", "1b", 0, 0, 0.5], ["Al", "1c", 0.5, 0.5, 0], ["Al", "4i", 0, 0.5, 0.3016]], "relaxed_in": "r²SCAN", "starting_structure": "a calculated one from the Alexandria database"}, "values": {"unscreened_plasma_energy_of_free_electrons_eV": 3.47, "least_unscreened_plasma_energy_over_polarisations_eV": 1.3, "polarisation_of_plasmon_and_onset": "across c", "lowest_plasmon_eV": 15.8, "interband_onset_eV": null, "reflectance_percent": {"450 nm": 50, "550 nm": 53, "633 nm": 58, "650 nm": 57}, "permittivity_at_633_nm": {"ε1": -0.8, "ε2": 22}, "interband_ε2": {"0.5 eV": 57, "0.75 eV": 41, "1 eV": 27, "1.25 eV": 21, "1.5 eV": 23, "2 eV": 21, "3 eV": 13, "5 eV": 13}, "plasmonic_quality_−ε1/ε2_at_633_nm": 0.04, "colour_CIELAB": {"L*": 78, "a*": 3, "b*": 4, "C*": 5}, "sunlight_absorbed_by_an_opaque_piece_percent": 44, "daylight_through_a_10_nm_film_percent": 25, "width_of_hyperbolic_range_eV": 0.0, "absorption_of_a_small_sphere_in_water_um2_per_um3": {"400 to 700 nm": 15, "700 to 1350 nm": 5.3}, "mean_interband_ε2_from_800_to_2500_nm": 32}, "ground_state": {"method": "r²SCAN", "program": "dft", "energy_above_hull_meV_per_atom": 47, "magnetic_order": "antiferromagnetic"}, "notes_on_the_results": {"notes": ["The free electrons' plasma energy is 3.47 eV (4.1 across c and 1.3 along c). The plasmon is given for light polarised across c, where the crystal conducts best. That polarisation's ε₁ first rises through zero at 1.29 eV, but with an ε₂ of 20 that is too damped to count as a plasmon. The lowest zero that is sharp, or has little loss, is the plasmon at 15.80 eV.", "Up to 8 eV, the mean ε₂ of the transitions between bands has a local peak of 13 at 4.9 eV. For light polarised across c, the ε₂ of the transitions between bands is already over 1 at 0.3 eV, the lowest energy that is looked at, so no onset is given. A clear window, in which it stays under 1 just above the plasmon, is looked for only where the plasmon lies under 5 eV.", "At 633 nm, by axis, ε is −6.8 + 23i across c and 11 + 21i along c. Depending on the polarisation, it reflects 62% across c and 49% along c, a contrast of 13 points.", "The absorption of a small sphere of it in water has no strong, clear peak between 0.5 and 5 eV, but rises to 43 μm² per μm³ by 5 eV. The sphere's plasmon needs ε₁ near −3.5 and a small ε₂.", "From 1.76 eV to 3.33 eV, ε₁ is negative for one polarisation and positive for another, and that is the widest of several such stretches. But to count as hyperbolic it has to be larger in size than ε₂ in both, and no such range is 0.05 eV wide. Within that stretch it comes nearest at 2.12 eV, where ε is −6.5 + 17i across c and 9.4 + 22i along c."]}, "run_times": {"this_property": ["r²SCAN single point with independent-particle optics (14 atoms, 400 k-points, 111 empty bands, k·p interpolation between the k-points, spin-polarised): 21 min on 16 vCPUs (Intel Xeon)."]}}